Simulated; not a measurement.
{"formula": "Sr3Sc(BO3)3", "space_group": "R-3", "property": "band gap under pressure", "method": {"name": "r²SCAN, from cells of slightly less and more volume with the shape and atoms relaxed, at 0 K", "program": "dft", "known_error": "In our tests of r²SCAN on nine mostly stiff crystals without moments, the gap's dE/d ln V was on average 1.0 eV from the measured one and its dE/dP 7 meV per GPa, though a soft crystal's error per GPa can be many times that."}, "notes": ["The remaining notes are on the crystal's structure and ground state.", "The gap in r²SCAN is typically 20 to 30% too narrow, by our tests."], "structure": {"cell": {"a": 12.119, "c": 9.193}, "sites": [["Sr", "18f", 0.0404, 0.4709, 0.3088], ["Sc", "3a", 0, 0, 0], ["Sc", "3b", 0, 0, 0.5], ["B", "18f", 0.0569, 0.1931, 0.2333], ["O", "18f", 0.006, 0.2646, 0.1857], ["O", "18f", 0.0338, 0.8788, 0.1394], ["O", "18f", 0.0526, 0.1645, 0.3799]], "relaxed_in": "r²SCAN", "starting_structure": "a measured one from the Crystallography Open Database"}, "values": {"gap_slope_with_pressure_meV_per_GPa": 29.9, "gap_slope_with_log_volume_eV": -2.6, "least_direct_gap_slope_with_log_volume_eV": -2.44, "hydrostatic_bulk_modulus_GPa": 87.0}, "ground_state": {"method": "r²SCAN", "program": "dft", "energy_above_hull_meV_per_atom": 0, "band_gap_eV": 5.3, "magnetic_order": "none"}, "notes_on_the_results": {"notes": ["With 2% less and more volume (steps of 0.02 in ln V), and the shape and atoms relaxed, the pressure changes by +1.84 and −1.64 GPa, which is a bulk modulus of 87.0 GPa. Each 1% of volume changes a by 0.39% and c by 0.22%.", "The r²SCAN gap changes by +50 meV when squeezed and by −54 meV when stretched, so dE/d ln V is −2.60 eV and dE/dP is 29.9 meV per GPa.", "The least direct gap changes by +48 meV when squeezed and by −50 meV when stretched, so its dE/d ln V is −2.44 eV and its dE/dP is 28.0 meV per GPa."]}, "run_times": {"this_property": ["r²SCAN relaxation in a fixed cell, 5 runs (32 atoms, 100 k-points): from 15 s (2 steps) to 63 s (5 steps) on 16 vCPUs, summing to 2.5 min.", "r²SCAN single point with band energies, 3 runs (32 atoms, 3×3×3 k-mesh): from 7 s (bands at 16 k-points) to 12 s (bands at 30 k-points) on 16 vCPUs (AMD EPYC), summing to 30 s.", "Together these used 48 vCPU-minutes."]}}